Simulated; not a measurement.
{"subject": "Diffusion of one Co adatom on Mo(110) with Zr in a quarter of its top layer", "series": ["Adatoms on Mo(110) with Zr in a quarter of its top layer, in which the adatom changes", "Co adatoms on Mo(110), with a solute in a quarter of its top layer, in which the solute changes"], "substrate": "The cell has Mo₆₀Zr₄ and one adatom, in 10.89 × 10.89 Å at 109°, and is 22.2 Å high. It was cut from the bcc crystal (a = 3.143 Å in r²SCAN+rVV10), with close-packed rows along x, and its lowest 32 atoms are held. The added element's arrangement is a chosen model, p(2×2), and wasn't compared with others, such as mixed, clustered or misfitted ones. The clean slab was relaxed in each semilocal method, also from one random shake, which found nothing lower by over 0.02 eV. No other reconstruction was tried, whatever the real face does.", "method": {"r²SCAN+rVV10": "Plane-wave PAW in the DFT code, with a cutoff of 510 eV (the middle of a smooth one), 3 × 3 k-points centred on Γ, Gaussian smearing of 0.15 eV extrapolated to zero, and a dipole correction. Spin is collinear, with a free moment. Each site and saddle is converged to 0.03 eV/Å on DFT's own forces, and each saddle's DFT curvature along its path is negative or nearly zero, unless a doubt says otherwise. Forces had an SCF tolerance of 1e-6 eV an atom, which is looser than the default. Each energy had the default, and the program's search for lower electronic states.", "PBEsol": "Converged in the same way at its own lattice constant (-0.4%), with a cutoff of 420 eV. Its points began at r²SCAN+rVV10's, and it had no search of its own for other sites or paths.", "RPBE": "Converged in the same way at its own lattice constant (+1.0%), with a cutoff of 420 eV. Its points began at r²SCAN+rVV10's, and it had no search of its own for other sites or paths.", "search": "The learned potential PET-OMat-S v1.0.0, corrected to this case's 25 r²SCAN+rVV10 points, proposed the structures. From 14 unlike places it found 1 site and traced 3 paths between sites, and 2 exchanges with one surface atom, of which DFT followed the lowest if it came within about 0.6 eV of the hops. Every energy here is DFT's, but which sites a saddle joins, and the stability of each point in other directions, rest on that corrected potential. An exchange that DFT didn't follow can still end far below the adatom's lowest site.", "left_out": "The energies have no zero-point or thermal part, and no spin–orbit coupling. The cell is neutral, and the surface has no defects but those named."}, "known_errors": ["No measurement on a strained, capped, alloyed or partly covered metal was compared. Against 87 measured barriers on flat faces, mostly of metals, r²SCAN+rVV10's median error is 26% (0.08 eV), more often too high than too low, which misses our mark of 20%. Between cases that share an adatom or a substrate and differ by over 0.1 eV, it has the right order in 169 of 186 pairs, with a mean error of 47% of the mean difference. The measurements have errors too, and those of different laboratories sometimes differ severalfold. On the 67 that all three have, the median errors are 25% in r²SCAN+rVV10, 26% in PBEsol and 19% in RPBE.", "Against 26 measured adsorption energies of metal atoms, nearly all on metals, r²SCAN+rVV10's median error is 26% (0.53 eV; always guessing the measured median gives 15%), and it binds too strongly in 21. That misses our mark of 10%.", "A harder search from other starts, begun on another potential, was made for 24 random cases of this sort. It changed none of 31 barriers by over 0.03 eV, and 2 more had a value in only one of the searches. Rearranged structures are only met by chance, and it met one over 0.1 eV below the usual search's lowest in 1 of those cases. In one its lowest site was 1.6 eV (20%) higher.", "In 15 random cases on flat metals, two more layers with a finer k-mesh and more vacuum changed barriers by a mean of 0.01 eV (2% of their mean size) and at most 0.03 eV, and adsorption energies by a mean of 0.04 eV (1% or less of their mean size) and at most 0.14 eV. In 1 case the larger cell gave no barrier. In one more the two cells' lowest sites were unlike structures, 2.8 eV apart.", "In 11 random cases on flat metals, a wider cell changed barriers by a mean of 0.01 eV (3% of their mean size) and at most 0.07 eV, and adsorption energies by a mean of 0.04 eV (1% of their mean size) and at most 0.11 eV. In one more the two cells' lowest sites were unlike structures, 1.1 eV apart."], "meanings": "An adsorption energy is from the clean slab and the free atom, and is negative where the atom binds. A barrier for hopping is the highest saddle on the lowest route that was found from the adatom's lowest site to a copy of it, less that site's energy. A structure counts as rearranged, and not as a site, if an atom of the slab has left its place, or if the adatom lies over 2 Å below where it would touch the slab from above (by covalent radii).", "energies_eV": {"barrier for hopping, in the easiest direction": {"r²SCAN+rVV10": 0.989, "PBEsol": 1.202, "RPBE": 1.043}, "adsorption energy": {"r²SCAN+rVV10": -4.397, "PBEsol": -5.308, "RPBE": -4.06}}, "agreement_between_methods": ["The barrier for hopping spans 0.213 eV among these 3 methods, or 20% of their mean size.", "The adsorption energy spans 1.248 eV among these 3 methods, or 27% of their mean size.", "They agree on the sign of each energy that more than one of them gives."], "rates_per_second": {"about": "At 25, 100, 250 and 400 °C, for crossing one copy of that saddle from the site that its barrier counts from, by transition-state theory with no tunnelling or recrossing. Every method takes r²SCAN+rVV10's prefactors, which treat the adatom alone, on a held slab, as a quantum harmonic oscillator. The prefactors haven't been checked against measurements, and an error of 0.1 eV in a barrier changes a rate 49-fold at 25 °C and 5.6-fold at 400 °C.", "hopping, in the easiest direction": {"prefactor": "4.0e12, 4.0e12, 3.9e12, 3.9e12 (from vibrations of 2.8, 3.4 and 5.6 THz at the site, and 2.4 and 5.5 THz across the saddle)", "r²SCAN+rVV10": "7.6e-5, 1.7e-1, 1.2e3, 1.5e5", "PBEsol": "1.9e-8, 2.3e-4, 1.0e1, 3.9e3", "RPBE": "9.3e-6, 3.2e-2, 3.5e2, 6.1e4", "fastest_over_slowest": "4.0e3, 7.5e2, 1.1e2, 39"}}, "routes_in_r²SCAN+rVV10": {"barrier for hopping, in the easiest direction": "Routes of this height span the whole plane. On the corrected potential one of them has 2 moves, of 3.3 and 3.3 Å, and advances by (-3.6, -5.1) Å."}, "sites_and_saddles_in_r²SCAN+rVV10": {"lowest site": {"place": "0.2 Å from a threefold site", "nearest_neighbours_A": "2 Mo at 2.48, 1 Mo at 2.51, 1 Zr at 3.10", "height_over_the_clean_slab's_outermost_atom_A": 1.47, "most_displaced_atom_of_the_slab": "Mo, by 0.05 Å", "adatom's_Bader_charge_e": -0.37, "adatom's_Hirshfeld_moment_muB": 1.98, "cell's_moment_muB": 1.89, "change_in_the_work_function_eV": -0.15, "atoms_around_the_adatom_A": "Co 0.00 0.00 0.00; Mo -0.46 -1.62 -1.81; Mo 1.38 0.98 -1.81; Mo -1.41 1.00 -1.81; Zr 2.24 -1.58 -1.45; Zr -3.17 -1.59 -1.45; Zr 0.44 3.52 -1.45; Mo 0.48 -0.34 -3.94"}, "saddle of the hop": {"energy_over_the_lowest_site_eV": 0.989, "place": "0.7 Å from the site atop an atom", "nearest_neighbours_A": "1 Mo at 2.32, 1 Zr at 2.77", "height_over_the_clean_slab's_outermost_atom_A": 1.81, "most_displaced_atom_of_the_slab": "Mo, by 0.06 Å", "adatom's_Bader_charge_e": -0.24, "adatom's_Hirshfeld_moment_muB": 2.02, "cell's_moment_muB": 1.89, "change_in_the_work_function_eV": -0.22, "adatom's_rough_share_of_the_motion_along_the_path": 0.96, "atoms_around_the_adatom_A": "Co 0.00 0.00 0.00; Mo -0.24 0.64 -2.22; Zr 0.69 -1.96 -1.83; Mo 2.48 0.61 -2.13; Mo -2.02 -1.92 -2.13; Mo -2.95 0.63 -2.15; Zr -1.12 3.18 -1.80; Mo 1.60 3.20 -2.18"}}, "clean_surface": {"work_function_eV": {"r²SCAN+rVV10": 4.43, "PBEsol": 4.38, "RPBE": 4.12}, "top_layer's_d_band_centre_from_the_Fermi_level_eV": {"r²SCAN+rVV10": {"Mo": -0.04, "Zr": 1.48}}}, "free_atom": {"moment_muB": {"r²SCAN+rVV10": 3.0, "PBEsol": 3.0, "RPBE": 3.0}}, "notes_on_the_results": {"doubts": ["The methods give the adatom unlike spins at its lowest site, with 2.0 μB in r²SCAN+rVV10, 0.9 μB in PBEsol and 1.4 μB in RPBE."]}, "run_times": ["r²SCAN+rVV10 relaxation of a bulk metal in the DFT code (1 atoms): 9 s on 8 vCPUs (AMD EPYC).", "r²SCAN+rVV10 relaxation of a clean slab (64 atoms): 456 s on 16 vCPUs (AMD EPYC).", "search for sites and paths on the learned potential PET-OMat-S v1.0.0 (65 atoms): 106 s on 8 vCPUs (Intel Xeon).", "r²SCAN+rVV10 single points that steer the search in the DFT code, 6 runs (65 atoms): 17 to 23 s each on one H100.", "search for sites and paths on the learned potential PET-OMat-S v1.0.0, corrected to the DFT points so far, 3 runs (65 atoms): 96 to 361 s each on 8 vCPUs (AMD EPYC, Intel Xeon).", "r²SCAN+rVV10 points that settle a minimum, and its search for lower states, in the DFT code, 2 runs (65 atoms): 60 to 95 s each on one H100.", "r²SCAN+rVV10 points that settle a saddle, and its search for lower states, in the DFT code (65 atoms): 78 s on one H100.", "r²SCAN+rVV10 single point of a clean slab, with the search for lower states, in the DFT code (64 atoms): 31 s on one H100.", "r²SCAN+rVV10 states of a free atom in the DFT code (1 atoms): 152 s on 8 vCPUs (AMD EPYC).", "r²SCAN+rVV10 single points for the adatom's vibrations in the DFT code, 2 runs (65 atoms): 47 to 62 s each on one H100.", "PBEsol relaxation of a bulk metal in the DFT code (1 atoms): 7 s on 8 vCPUs (AMD EPYC).", "PBEsol relaxation of a clean slab, 2 runs (64 atoms): 41 to 351 s each on 16 vCPUs (Intel Xeon).", "PBEsol single point of a clean slab, with the search for lower states, in the DFT code (64 atoms): 297 s on 16 vCPUs (Intel Xeon).", "PBEsol states of a free atom in the DFT code (1 atoms): 26 s on 8 vCPUs (AMD EPYC).", "PBEsol points that settle a saddle, and its search for lower states, in the DFT code (65 atoms): 36 s on one H100.", "PBEsol points that settle a minimum, and its search for lower states, in the DFT code (65 atoms): 32 s on one H100.", "RPBE relaxation of a bulk metal in the DFT code (1 atoms): 7 s on 8 vCPUs (AMD EPYC).", "RPBE relaxation of a clean slab, 2 runs (64 atoms): 23 to 224 s each on 16 vCPUs (AMD EPYC).", "RPBE single point of a clean slab, with the search for lower states, in the DFT code (64 atoms): 213 s on 16 vCPUs (AMD EPYC).", "RPBE states of a free atom in the DFT code (1 atoms): 30 s on 8 vCPUs (AMD EPYC).", "RPBE points that settle a saddle, and its search for lower states, in the DFT code (65 atoms): 44 s on one H100.", "RPBE points that settle a minimum, and its search for lower states, in the DFT code (65 atoms): 32 s on one H100."]}